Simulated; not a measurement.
{"material": "amorphous Ca₂Ga₂O₅ on 4H-SiC", "family": "amorphous insulators on GaN and silicon carbide", "design": {"channel": "4H-SiC", "host": "Ca", "guest": "Ga", "share": 0.5, "nitrogen": 0}, "what": "one periodic stack of amorphous Ca₂Ga₂O₅ and 4H-SiC(0001), with two interfaces", "formula": "Ca24Ga24C120H24O72Si120", "method": "Quenched from the melt with the learned potential PET-MAD, and partly relaxed in r²SCAN with the channel's inner planes held. The barriers use this stack's line-up, HSE06 edges for the channel, and dielectric-dependent PBE0 edges for the vibrating glass. The channel is two mirrored halves, whose backs are capped with hydrogen and face each other across a gap.", "check_against_measurements": {"summary": "Barriers for holes were compared with 18 photoemission values from three groups, mostly of simple oxides on GaN. A change of insulator within one group's values was 0.63 eV off, against 1.03 eV for predicting no change, but among the metal oxides alone it was hardly better than predicting no change. Barriers for electrons failed the same check (1.6 eV off, no better than no change), and oxynitrides, the interface's own dipole and the other properties are unchecked.", "properties": {"barrier for holes": {"bar": "missed, with an error in a change of 0.63 eV, where 0.5 was allowed and predicting no change gives 1.03", "least_change_taken_as_resolved": "0.65 eV"}}, "failed": {"barrier for electrons": "an error in a change of 1.63 eV, against a bar of 0.50 and 1.60 for predicting no change"}}, "known_limit": "Against 12 measured cases on GaN and SiC, ten of this method's conduction edges were within about 0.8 eV, as often high as low. MgO's was about 3 eV too low, and that of an oxide of Al and Ti 1.5 eV too high. So a change in the barrier for electrons between insulators was no better than predicting none.", "caveats": ["By our own rule, a cell is partly crystallised if its cations' strongest Bragg peak is over half a perfect crystal's. Glassy ones have 0.15 to 0.4 of it, and some lie between.", "The hybrid's gaps of these glasses can miss those of real films by about 2 eV either way. Silica's is 9.9 eV against a measured 8.9 (Afanas'ev and Stesmans, 2000), and MgO's barriers on GaN are 2.3 eV for holes and 0.1 for electrons, against a measured 1.2 and 2.8 (Supardan and colleagues, 2019)."], "quench_ps": 13.8, "partly_crystallised": false, "strongest_bragg_peak_of_the_cations": 0.199, "barriers_ev": {"electrons": -0.074, "holes": 2.256}, "r2scan_gap_at_one_k_point_ev": 1.703, "largest_force_left_ev_angstrom": 0.074, "structure_from_learned_potential": {"lattice_angstrom": [[9.228, 5.328, 0.0], [-9.228, 5.328, 0.0], [0.0, 0.0, 46.979]], "sites_fractional": [["Si", 0.0009, 0.5016, 0.5747], ["Si", 0.1667, 0.8375, 0.585], ["Si", 0.9983, 0.0012, 0.5832], ["Si", 0.1713, 0.3383, 0.5824], ["Si", 0.3365, 0.6692, 0.5833], ["Si", 0.3365, 0.1727, 0.586], ["Si", 0.5029, 0.5022, 0.5833], ["Si", 0.6711, 0.8377, 0.5845], ["Si", 0.5016, 0.0029, 0.585], ["Si", 0.6666, 0.3358, 0.5848], ["Si", 0.8359, 0.67, 0.584], ["Si", 0.8329, 0.1674, 0.5835], ["C", 0.1688, 0.6703, 0.5702], ["C", 0.3339, 0.0034, 0.5715], ["C", 0.1683, 0.169, 0.5708], ["C", 0.3366, 0.5036, 0.5694], ["C", 0.5022, 0.8359, 0.5706], ["C", 0.5012, 0.3353, 0.5704], ["C", 0.6688, 0.6695, 0.5704], ["C", 0.8338, 0.0031, 0.5694], ["C", 0.6681, 0.1699, 0.5705], ["C", 0.8336, 0.5014, 0.5696], ["C", 0.0015, 0.8358, 0.57], ["C", 0.0011, 0.334, 0.5697], ["Si", 0.1679, 0.6685, 0.5291], ["Si", 0.3333, 0.0013, 0.5308], ["Si", 0.1676, 0.1668, 0.5303], ["Si", 0.3347, 0.5007, 0.5296], ["Si", 0.501, 0.834, 0.5303], ["Si", 0.4996, 0.3328, 0.5303], ["Si", 0.667, 0.6676, 0.5302], ["Si", 0.8327, 0.9999, 0.5298], ["Si", 0.666, 0.1666, 0.5303], ["Si", 0.8322, 0.5, 0.529], ["Si", 0.0003, 0.8343, 0.5301], ["Si", 0.9998, 0.3321, 0.5288], ["C", 0.1667, 0.5, 0.5165], ["C", 0.3333, 0.8333, 0.5165], ["C", 0.1667, 1.0, 0.5165], ["C", 0.3333, 0.3333, 0.5165], ["C", 0.5, 0.6667, 0.5165], ["C", 0.5, 0.1667, 0.5165], ["C", 0.6667, 0.5, 0.5165], ["C", 0.8333, 0.8333, 0.5165], ["C", 0.6667, 1.0, 0.5165], ["C", 0.8333, 0.3333, 0.5165], ["C", 0.0, 0.6667, 0.5165], ["C", 0.0, 0.1667, 0.5165], ["Si", 0.1667, 0.5, 0.4761], ["Si", 0.3333, 0.8333, 0.4761], ["Si", 0.1667, 1.0, 0.4761], ["Si", 0.3333, 0.3333, 0.4761], ["Si", 0.5, 0.6667, 0.4761], ["Si", 0.5, 0.1667, 0.4761], ["Si", 0.6667, 0.5, 0.4761], ["Si", 0.8333, 0.8333, 0.4761], ["Si", 0.6667, 1.0, 0.4761], ["Si", 0.8333, 0.3333, 0.4761], ["Si", 0.0, 0.6667, 0.4761], ["Si", 0.0, 0.1667, 0.4761], ["C", 0.1667, 0.6667, 0.4627], ["C", 0.3333, 0.0, 0.4627], ["C", 0.1667, 0.1667, 0.4627], ["C", 0.3333, 0.5, 0.4627], ["C", 0.5, 0.8333, 0.4627], ["C", 0.5, 0.3333, 0.4627], ["C", 0.6667, 0.6667, 0.4627], ["C", 0.8333, 0.0, 0.4627], ["C", 0.6667, 0.1667, 0.4627], ["C", 0.8333, 0.5, 0.4627], ["C", 0.0, 0.8333, 0.4627], ["C", 0.0, 0.3333, 0.4627], ["Si", 0.1667, 0.6667, 0.4225], ["Si", 0.3333, 0.0, 0.4225], ["Si", 0.1667, 0.1667, 0.4225], ["Si", 0.3333, 0.5, 0.4225], ["Si", 0.5, 0.8333, 0.4225], ["Si", 0.5, 0.3333, 0.4225], ["Si", 0.6667, 0.6667, 0.4225], ["Si", 0.8333, 0.0, 0.4225], ["Si", 0.6667, 0.1667, 0.4225], ["Si", 0.8333, 0.5, 0.4225], ["Si", 0.0, 0.8333, 0.4225], ["Si", 0.0, 0.3333, 0.4225], ["C", 1.0, 0.5, 0.4093], ["C", 0.1667, 0.8333, 0.4093], ["C", 0.0, 0.0, 0.4093], ["C", 0.1667, 0.3333, 0.4093], ["C", 0.3333, 0.6667, 0.4093], ["C", 0.3333, 0.1667, 0.4093], ["C", 0.5, 0.5, 0.4093], ["C", 0.6667, 0.8333, 0.4093], ["C", 0.5, 1.0, 0.4093], ["C", 0.6667, 0.3333, 0.4093], ["C", 0.8333, 0.6667, 0.4093], ["C", 0.8333, 0.1667, 0.4093], ["Si", 1.0, 0.5, 0.3689], ["Si", 0.1667, 0.8333, 0.3689], ["Si", 0.0, 0.0, 0.3689], ["Si", 0.1667, 0.3333, 0.3689], ["Si", 0.3333, 0.6667, 0.3689], ["Si", 0.3333, 0.1667, 0.3689], ["Si", 0.5, 0.5, 0.3689], ["Si", 0.6667, 0.8333, 0.3689], ["Si", 0.5, 1.0, 0.3689], ["Si", 0.6667, 0.3333, 0.3689], ["Si", 0.8333, 0.6667, 0.3689], ["Si", 0.8333, 0.1667, 0.3689], ["C", 0.1667, 0.6667, 0.3555], ["C", 0.3333, 0.0, 0.3555], ["C", 0.1667, 0.1667, 0.3555], ["C", 0.3333, 0.5, 0.3555], ["C", 0.5, 0.8333, 0.3555], ["C", 0.5, 0.3333, 0.3555], ["C", 0.6667, 0.6667, 0.3555], ["C", 0.8333, 0.0, 0.3555], ["C", 0.6667, 0.1667, 0.3555], ["C", 0.8333, 0.5, 0.3555], ["C", 0.0, 0.8333, 0.3555], ["C", 0.0, 0.3333, 0.3555], ["H", 0.1667, 0.6667, 0.3327], ["H", 0.3333, 0.0, 0.3327], ["H", 0.1667, 0.1667, 0.3327], ["H", 0.3333, 0.5, 0.3327], ["H", 0.5, 0.8333, 0.3327], ["H", 0.5, 0.3333, 0.3327], ["H", 0.6667, 0.6667, 0.3327], ["H", 0.8333, 0.0, 0.3327], ["H", 0.6667, 0.1667, 0.3327], ["H", 0.8333, 0.5, 0.3327], ["H", 0.0, 0.8333, 0.3327], ["H", 0.0, 0.3333, 0.3327], ["Si", 0.9993, 0.5026, 0.9986], ["Si", 0.1686, 0.8352, 0.9987], ["Si", 0.9988, 0.0024, 0.9993], ["Si", 0.1678, 0.3365, 0.9995], ["Si", 0.3343, 0.6664, 0.001], ["Si", 0.3335, 0.1649, 0.9991], ["Si", 0.5016, 0.5005, 0.0012], ["Si", 0.6675, 0.8364, 0.0026], ["Si", 0.5, 0.0045, 0.9991], ["Si", 0.6656, 0.333, 0.9995], ["Si", 0.8363, 0.6719, 0.9979], ["Si", 0.8355, 0.1734, 0.9997], ["C", 0.1674, 0.6678, 0.0127], ["C", 0.3338, 0.0009, 0.0133], ["C", 0.1669, 0.1674, 0.0122], ["C", 0.335, 0.501, 0.0141], ["C", 0.5001, 0.8367, 0.0134], ["C", 0.4992, 0.3328, 0.0131], ["C", 0.6685, 0.6691, 0.0134], ["C", 0.8342, 0.0043, 0.0133], ["C", 0.6675, 0.1684, 0.0131], ["C", 0.832, 0.5024, 0.0123], ["C", 0.0017, 0.8368, 0.0125], ["C", 0.001, 0.3368, 0.0131], ["Si", 0.1664, 0.6667, 0.0532], ["Si", 0.3332, 0.0001, 0.0533], ["Si", 0.1667, 0.1664, 0.053], ["Si", 0.3333, 0.4999, 0.0539], ["Si", 0.4997, 0.8342, 0.0538], ["Si", 0.4998, 0.3329, 0.0535], ["Si", 0.6673, 0.6668, 0.0537], ["Si", 0.8339, 0.0011, 0.0538], ["Si", 0.6669, 0.1671, 0.0534], ["Si", 0.8331, 0.5005, 0.0529], ["Si", 0.0005, 0.834, 0.053], ["Si", 1.0, 0.3341, 0.0533], ["C", 0.1667, 0.5, 0.0669], ["C", 0.3333, 0.8333, 0.0669], ["C", 0.1667, 1.0, 0.0669], ["C", 0.3333, 0.3333, 0.0669], ["C", 0.5, 0.6667, 0.0669], ["C", 0.5, 0.1667, 0.0669], ["C", 0.6667, 0.5, 0.0669], ["C", 0.8333, 0.8333, 0.0669], ["C", 0.6667, 1.0, 0.0669], ["C", 0.8333, 0.3333, 0.0669], ["C", 0.0, 0.6667, 0.0669], ["C", 0.0, 0.1667, 0.0669], ["Si", 0.1667, 0.5, 0.1072], ["Si", 0.3333, 0.8333, 0.1072], ["Si", 0.1667, 1.0, 0.1072], ["Si", 0.3333, 0.3333, 0.1072], ["Si", 0.5, 0.6667, 0.1072], ["Si", 0.5, 0.1667, 0.1072], ["Si", 0.6667, 0.5, 0.1072], ["Si", 0.8333, 0.8333, 0.1072], ["Si", 0.6667, 1.0, 0.1072], ["Si", 0.8333, 0.3333, 0.1072], ["Si", 0.0, 0.6667, 0.1072], ["Si", 0.0, 0.1667, 0.1072], ["C", 0.1667, 0.6667, 0.1206], ["C", 0.3333, 0.0, 0.1206], ["C", 0.1667, 0.1667, 0.1206], ["C", 0.3333, 0.5, 0.1206], ["C", 0.5, 0.8333, 0.1206], ["C", 0.5, 0.3333, 0.1206], ["C", 0.6667, 0.6667, 0.1206], ["C", 0.8333, 0.0, 0.1206], ["C", 0.6667, 0.1667, 0.1206], ["C", 0.8333, 0.5, 0.1206], ["C", 0.0, 0.8333, 0.1206], ["C", 0.0, 0.3333, 0.1206], ["Si", 0.1667, 0.6667, 0.1608], ["Si", 0.3333, 0.0, 0.1608], ["Si", 0.1667, 0.1667, 0.1608], ["Si", 0.3333, 0.5, 0.1608], ["Si", 0.5, 0.8333, 0.1608], ["Si", 0.5, 0.3333, 0.1608], ["Si", 0.6667, 0.6667, 0.1608], ["Si", 0.8333, 0.0, 0.1608], ["Si", 0.6667, 0.1667, 0.1608], ["Si", 0.8333, 0.5, 0.1608], ["Si", 0.0, 0.8333, 0.1608], ["Si", 0.0, 0.3333, 0.1608], ["C", 1.0, 0.5, 0.1741], ["C", 0.1667, 0.8333, 0.1741], ["C", 0.0, 0.0, 0.1741], ["C", 0.1667, 0.3333, 0.1741], ["C", 0.3333, 0.6667, 0.1741], ["C", 0.3333, 0.1667, 0.1741], ["C", 0.5, 0.5, 0.1741], ["C", 0.6667, 0.8333, 0.1741], ["C", 0.5, 1.0, 0.1741], ["C", 0.6667, 0.3333, 0.1741], ["C", 0.8333, 0.6667, 0.1741], ["C", 0.8333, 0.1667, 0.1741], ["Si", 1.0, 0.5, 0.2144], ["Si", 0.1667, 0.8333, 0.2144], ["Si", 0.0, 0.0, 0.2144], ["Si", 0.1667, 0.3333, 0.2144], ["Si", 0.3333, 0.6667, 0.2144], ["Si", 0.3333, 0.1667, 0.2144], ["Si", 0.5, 0.5, 0.2144], ["Si", 0.6667, 0.8333, 0.2144], ["Si", 0.5, 1.0, 0.2144], ["Si", 0.6667, 0.3333, 0.2144], ["Si", 0.8333, 0.6667, 0.2144], ["Si", 0.8333, 0.1667, 0.2144], ["C", 0.1667, 0.6667, 0.2278], ["C", 0.3333, 0.0, 0.2278], ["C", 0.1667, 0.1667, 0.2278], ["C", 0.3333, 0.5, 0.2278], ["C", 0.5, 0.8333, 0.2278], ["C", 0.5, 0.3333, 0.2278], ["C", 0.6667, 0.6667, 0.2278], ["C", 0.8333, 0.0, 0.2278], ["C", 0.6667, 0.1667, 0.2278], ["C", 0.8333, 0.5, 0.2278], ["C", 0.0, 0.8333, 0.2278], ["C", 0.0, 0.3333, 0.2278], ["H", 0.1667, 0.6667, 0.2506], ["H", 0.3333, 0.0, 0.2506], ["H", 0.1667, 0.1667, 0.2506], ["H", 0.3333, 0.5, 0.2506], ["H", 0.5, 0.8333, 0.2506], ["H", 0.5, 0.3333, 0.2506], ["H", 0.6667, 0.6667, 0.2506], ["H", 0.8333, 0.0, 0.2506], ["H", 0.6667, 0.1667, 0.2506], ["H", 0.8333, 0.5, 0.2506], ["H", 0.0, 0.8333, 0.2506], ["H", 0.0, 0.3333, 0.2506], ["O", 0.5823, 0.4623, 0.6748], ["Ga", 0.7308, 0.0852, 0.7018], ["O", 0.1476, 0.1835, 0.8326], ["O", 0.8394, 0.3291, 0.9027], ["O", 0.5356, 0.9996, 0.7126], ["O", 0.4373, 0.2262, 0.7946], ["Ga", 0.9193, 0.8117, 0.8724], ["O", 0.1595, 0.8254, 0.6193], ["O", 0.251, 0.7802, 0.7502], ["O", 0.9148, 0.6746, 0.9008], ["O", 0.9617, 0.6144, 0.7876], ["O", 0.2931, 0.5004, 0.7899], ["O", 0.1811, 0.9479, 0.7956], ["Ca", 0.3322, 0.3334, 0.9363], ["Ga", 0.3819, 0.0496, 0.8108], ["Ga", 0.0904, 0.6971, 0.8857], ["O", 0.223, 0.8802, 0.687], ["O", 0.6889, 0.8481, 0.6192], ["Ca", 0.7141, 0.421, 0.7061], ["O", 0.4574, 0.1651, 0.6731], ["O", 0.1741, 0.3435, 0.9654], ["Ga", 0.5139, 0.669, 0.9509], ["O", 0.4725, 0.9584, 0.7993], ["O", 0.6707, 0.3483, 0.6187], ["Ca", 0.6962, 0.6751, 0.6517], ["Ga", 0.4485, 0.2568, 0.7552], ["Ca", 0.9964, 0.6266, 0.6434], ["Ga", 0.6243, 0.8153, 0.8896], ["Ga", 0.7131, 0.1343, 0.8981], ["O", 0.7251, 0.7501, 0.8687], ["O", 0.89, 0.303, 0.7807], ["Ca", 0.9971, 0.164, 0.8718], ["Ca", 0.279, 0.5127, 0.8764], ["O", 0.0335, 0.7495, 0.8509], ["Ca", 0.7378, 0.4084, 0.7919], ["O", 0.9138, 0.8622, 0.8113], ["O", 0.5251, 0.0512, 0.9094], ["Ga", 0.0016, 0.4199, 0.6964], ["O", 0.4667, 0.6595, 0.6662], ["Ca", 0.6692, 0.1899, 0.6473], ["O", 0.3178, 0.0801, 0.7366], ["Ga", 0.8521, 0.1271, 0.767], ["O", 0.8383, 0.1707, 0.9641], ["Ca", 0.3269, 0.8146, 0.9353], ["O", 0.9788, 0.0016, 0.9636], ["O", 0.5274, 0.6861, 0.7409], ["Ga", 0.0102, 0.7564, 0.8121], ["Ca", 0.7663, 0.7741, 0.7679], ["O", 0.1739, 0.8376, 0.9642], ["Ga", 0.3879, 0.0346, 0.7029], ["O", 0.2938, 0.3581, 0.6641], ["Ca", 0.8186, 0.498, 0.9373], ["Ga", 0.036, 0.7676, 0.704], ["O", 0.9924, 0.5012, 0.9643], ["Ca", 0.4483, 0.8467, 0.6544], ["O", 0.33, 0.6649, 0.618], ["O", 0.1817, 0.3634, 0.6166], ["O", 0.719, 0.9517, 0.7815], ["O", 0.9879, 0.9998, 0.6177], ["Ca", 0.0886, 0.5497, 0.7557], ["Ga", 0.0997, 0.2958, 0.6524], ["O", 0.7615, 0.9906, 0.911], ["O", 0.0131, 0.8535, 0.737], ["Ga", 0.8623, 0.3539, 0.8598], ["Ca", 0.4093, 0.3975, 0.8167], ["O", 0.8414, 0.6828, 0.9635], ["Ca", 0.052, 0.3872, 0.932], ["O", 0.336, 0.1831, 0.621], ["O", 0.5066, 0.5085, 0.9657], ["O", 0.8559, 0.0908, 0.7286], ["O", 0.0325, 0.9859, 0.8885], ["O", 0.064, 0.4481, 0.659], ["Ca", 0.2888, 0.1839, 0.8757], ["O", 0.973, 0.569, 0.7112], ["O", 0.4229, 0.4236, 0.8618], ["Ga", 0.3598, 0.5297, 0.6384], ["O", 0.3416, 0.1639, 0.964], ["Ca", 0.6356, 0.4813, 0.8767], ["O", 0.5087, 0.0057, 0.6191], ["O", 0.2379, 0.8825, 0.8971], ["O", 0.4993, 0.8503, 0.8673], ["O", 0.1626, 0.5999, 0.9042], ["Ga", 0.4476, 0.3139, 0.6521], ["Ca", 0.0352, 0.8705, 0.9338], ["Ga", 0.1848, 0.9019, 0.7555], ["O", 0.4949, 0.669, 0.913], ["O", 0.4972, 0.5014, 0.6184], ["Ca", 0.0831, 0.3439, 0.8075], ["O", 0.8382, 0.6579, 0.6177], ["Ca", 0.492, 0.8727, 0.7556], ["O", 0.8044, 0.2803, 0.6908], ["Ga", 0.8404, 0.0182, 0.6398], ["Ga", 0.503, 0.1742, 0.9421], ["O", 0.9324, 0.7568, 0.6723], ["Ga", 0.4439, 0.5364, 0.7658], ["Ga", 0.8179, 0.0047, 0.9491], ["O", 0.846, 0.1726, 0.6182], ["O", 0.0471, 0.3985, 0.8519], ["O", 0.6977, 0.9953, 0.6666], ["Ca", 0.6386, 0.9584, 0.8252], ["O", 0.6362, 0.3331, 0.7475], ["O", 0.3525, 0.6686, 0.9659], ["Ga", 0.0689, 0.0461, 0.8048], ["O", 0.1739, 0.3059, 0.9017], ["O", 0.9985, 0.1157, 0.6666], ["Ca", 0.1104, 0.1901, 0.7285], ["O", 0.4962, 0.0121, 0.9641], ["Ga", 0.4096, 0.9592, 0.8767], ["Ca", 0.1418, 0.9851, 0.6499], ["O", 0.1321, 0.4101, 0.7197], ["O", 0.7503, 0.416, 0.8444], ["O", 0.7678, 0.1394, 0.8598], ["O", 0.4951, 0.29, 0.9124], ["O", 0.0398, 0.1416, 0.7753], ["O", 0.667, 0.8382, 0.9662], ["O", 0.5987, 0.5523, 0.7876], ["Ca", 0.4008, 0.518, 0.7037], ["O", 0.6548, 0.3197, 0.9646], ["O", 0.3889, 0.0701, 0.8499], ["O", 0.3649, 0.363, 0.7428]]}, "structure_after_r2scan": {"lattice_angstrom": [[9.228, 5.328, 0.0], [-9.228, 5.328, 0.0], [0.0, 0.0, 46.979]], "sites_fractional": [["Si", 0.0, 0.4995, 0.5748], ["Si", 0.1658, 0.835, 0.585], ["Si", 0.9978, 0.9988, 0.5834], ["Si", 0.1692, 0.3359, 0.5824], ["Si", 0.3351, 0.6661, 0.5833], ["Si", 0.3356, 0.1703, 0.585], ["Si", 0.5014, 0.4991, 0.5831], ["Si", 0.6694, 0.8339, 0.5847], ["Si", 0.5008, 0.0008, 0.5849], ["Si", 0.6672, 0.3341, 0.5846], ["Si", 0.8367, 0.6689, 0.5844], ["Si", 0.8322, 0.1647, 0.5836], ["C", 0.1683, 0.6683, 0.5703], ["C", 0.3334, 0.0012, 0.5714], ["C", 0.1669, 0.1673, 0.5707], ["C", 0.3351, 0.5007, 0.5694], ["C", 0.5012, 0.8334, 0.5708], ["C", 0.5013, 0.3335, 0.5702], ["C", 0.6683, 0.667, 0.5708], ["C", 0.8328, 0.0001, 0.5698], ["C", 0.6677, 0.1677, 0.5706], ["C", 0.8334, 0.5005, 0.5696], ["C", 0.0013, 0.8344, 0.5701], ["C", 0.9996, 0.3316, 0.5696], ["Si", 0.1675, 0.668, 0.5291], ["Si", 0.3331, 0.0007, 0.5307], ["Si", 0.1672, 0.1665, 0.5302], ["Si", 0.3345, 0.5002, 0.5296], ["Si", 0.5009, 0.8334, 0.5304], ["Si", 0.4997, 0.3325, 0.5302], ["Si", 0.6671, 0.6673, 0.5304], ["Si", 0.8323, 0.9993, 0.53], ["Si", 0.6661, 0.1661, 0.5304], ["Si", 0.8324, 0.4999, 0.529], ["Si", 0.0003, 0.834, 0.5302], ["Si", 0.9994, 0.3319, 0.5288], ["C", 0.1667, 0.5, 0.5165], ["C", 0.3333, 0.8333, 0.5165], ["C", 0.1667, 1.0, 0.5165], ["C", 0.3333, 0.3333, 0.5165], ["C", 0.5, 0.6667, 0.5165], ["C", 0.5, 0.1667, 0.5165], ["C", 0.6667, 0.5, 0.5165], ["C", 0.8333, 0.8333, 0.5165], ["C", 0.6667, 1.0, 0.5165], ["C", 0.8333, 0.3333, 0.5165], ["C", 0.0, 0.6667, 0.5165], ["C", 0.0, 0.1667, 0.5165], ["Si", 0.1667, 0.5, 0.4761], ["Si", 0.3333, 0.8333, 0.4761], ["Si", 0.1667, 1.0, 0.4761], ["Si", 0.3333, 0.3333, 0.4761], ["Si", 0.5, 0.6667, 0.4761], ["Si", 0.5, 0.1667, 0.4761], ["Si", 0.6667, 0.5, 0.4761], ["Si", 0.8333, 0.8333, 0.4761], ["Si", 0.6667, 1.0, 0.4761], ["Si", 0.8333, 0.3333, 0.4761], ["Si", 0.0, 0.6667, 0.4761], ["Si", 0.0, 0.1667, 0.4761], ["C", 0.1667, 0.6667, 0.4627], ["C", 0.3333, 0.0, 0.4627], ["C", 0.1667, 0.1667, 0.4627], ["C", 0.3333, 0.5, 0.4627], ["C", 0.5, 0.8333, 0.4627], ["C", 0.5, 0.3333, 0.4627], ["C", 0.6667, 0.6667, 0.4627], ["C", 0.8333, 0.0, 0.4627], ["C", 0.6667, 0.1667, 0.4627], ["C", 0.8333, 0.5, 0.4627], ["C", 0.0, 0.8333, 0.4627], ["C", 0.0, 0.3333, 0.4627], ["Si", 0.1667, 0.6667, 0.4225], ["Si", 0.3333, 0.0, 0.4225], ["Si", 0.1667, 0.1667, 0.4225], ["Si", 0.3333, 0.5, 0.4225], ["Si", 0.5, 0.8333, 0.4225], ["Si", 0.5, 0.3333, 0.4225], ["Si", 0.6667, 0.6667, 0.4225], ["Si", 0.8333, 0.0, 0.4225], ["Si", 0.6667, 0.1667, 0.4225], ["Si", 0.8333, 0.5, 0.4225], ["Si", 0.0, 0.8333, 0.4225], ["Si", 0.0, 0.3333, 0.4225], ["C", 1.0, 0.5, 0.4093], ["C", 0.1667, 0.8333, 0.4093], ["C", 0.0, 0.0, 0.4093], ["C", 0.1667, 0.3333, 0.4093], ["C", 0.3333, 0.6667, 0.4093], ["C", 0.3333, 0.1667, 0.4093], ["C", 0.5, 0.5, 0.4093], ["C", 0.6667, 0.8333, 0.4093], ["C", 0.5, 1.0, 0.4093], ["C", 0.6667, 0.3333, 0.4093], ["C", 0.8333, 0.6667, 0.4093], ["C", 0.8333, 0.1667, 0.4093], ["Si", 1.0, 0.5, 0.3689], ["Si", 0.1667, 0.8333, 0.3689], ["Si", 0.0, 0.0, 0.3689], ["Si", 0.1667, 0.3333, 0.3689], ["Si", 0.3333, 0.6667, 0.3689], ["Si", 0.3333, 0.1667, 0.3689], ["Si", 0.5, 0.5, 0.3689], ["Si", 0.6667, 0.8333, 0.3689], ["Si", 0.5, 1.0, 0.3689], ["Si", 0.6667, 0.3333, 0.3689], ["Si", 0.8333, 0.6667, 0.3689], ["Si", 0.8333, 0.1667, 0.3689], ["C", 0.1667, 0.6667, 0.3555], ["C", 0.3333, 0.0, 0.3555], ["C", 0.1667, 0.1667, 0.3555], ["C", 0.3333, 0.5, 0.3555], ["C", 0.5, 0.8333, 0.3555], ["C", 0.5, 0.3333, 0.3555], ["C", 0.6667, 0.6667, 0.3555], ["C", 0.8333, 0.0, 0.3555], ["C", 0.6667, 0.1667, 0.3555], ["C", 0.8333, 0.5, 0.3555], ["C", 0.0, 0.8333, 0.3555], ["C", 0.0, 0.3333, 0.3555], ["H", 0.1667, 0.6667, 0.3327], ["H", 0.3333, 0.0, 0.3327], ["H", 0.1667, 0.1667, 0.3327], ["H", 0.3333, 0.5, 0.3327], ["H", 0.5, 0.8333, 0.3327], ["H", 0.5, 0.3333, 0.3327], ["H", 0.6667, 0.6667, 0.3327], ["H", 0.8333, 0.0, 0.3327], ["H", 0.6667, 0.1667, 0.3327], ["H", 0.8333, 0.5, 0.3327], ["H", 0.0, 0.8333, 0.3327], ["H", 0.0, 0.3333, 0.3327], ["Si", 0.998, 0.4991, 0.9987], ["Si", 0.1672, 0.8324, 0.9989], ["Si", 0.9974, 0.9994, 0.9996], ["Si", 0.1663, 0.3338, 0.9997], ["Si", 0.3328, 0.6637, 0.0012], ["Si", 0.3311, 0.1622, 0.9998], ["Si", 0.4994, 0.4974, 0.0013], ["Si", 0.6648, 0.8325, 0.0027], ["Si", 0.4979, 0.0011, 0.9996], ["Si", 0.6633, 0.3296, 1.0], ["Si", 0.8336, 0.6681, 0.9982], ["Si", 0.8334, 0.1692, 0.9997], ["C", 0.1659, 0.6651, 0.0127], ["C", 0.332, 0.9983, 0.0136], ["C", 0.1649, 0.1648, 0.0125], ["C", 0.3334, 0.4985, 0.0141], ["C", 0.4986, 0.8342, 0.0135], ["C", 0.4976, 0.3305, 0.0134], ["C", 0.6666, 0.6661, 0.0135], ["C", 0.8321, 0.0007, 0.0133], ["C", 0.6661, 0.1654, 0.0132], ["C", 0.8307, 0.4994, 0.0123], ["C", 1.0, 0.8339, 0.0124], ["C", 0.9991, 0.3334, 0.0131], ["Si", 0.1663, 0.6662, 0.0531], ["Si", 0.3329, 0.9995, 0.0534], ["Si", 0.1663, 0.1659, 0.0531], ["Si", 0.333, 0.4994, 0.0539], ["Si", 0.4994, 0.8338, 0.0538], ["Si", 0.4994, 0.3327, 0.0536], ["Si", 0.6669, 0.6662, 0.0537], ["Si", 0.8335, 0.0005, 0.0537], ["Si", 0.6667, 0.1665, 0.0534], ["Si", 0.8328, 0.4999, 0.0529], ["Si", 0.0003, 0.8335, 0.053], ["Si", 0.9996, 0.3335, 0.0532], ["C", 0.1667, 0.5, 0.0669], ["C", 0.3333, 0.8333, 0.0669], ["C", 0.1667, 1.0, 0.0669], ["C", 0.3333, 0.3333, 0.0669], ["C", 0.5, 0.6667, 0.0669], ["C", 0.5, 0.1667, 0.0669], ["C", 0.6667, 0.5, 0.0669], ["C", 0.8333, 0.8333, 0.0669], ["C", 0.6667, 1.0, 0.0669], ["C", 0.8333, 0.3333, 0.0669], ["C", 0.0, 0.6667, 0.0669], ["C", 0.0, 0.1667, 0.0669], ["Si", 0.1667, 0.5, 0.1072], ["Si", 0.3333, 0.8333, 0.1072], ["Si", 0.1667, 1.0, 0.1072], ["Si", 0.3333, 0.3333, 0.1072], ["Si", 0.5, 0.6667, 0.1072], ["Si", 0.5, 0.1667, 0.1072], ["Si", 0.6667, 0.5, 0.1072], ["Si", 0.8333, 0.8333, 0.1072], ["Si", 0.6667, 1.0, 0.1072], ["Si", 0.8333, 0.3333, 0.1072], ["Si", 0.0, 0.6667, 0.1072], ["Si", 0.0, 0.1667, 0.1072], ["C", 0.1667, 0.6667, 0.1206], ["C", 0.3333, 0.0, 0.1206], ["C", 0.1667, 0.1667, 0.1206], ["C", 0.3333, 0.5, 0.1206], ["C", 0.5, 0.8333, 0.1206], ["C", 0.5, 0.3333, 0.1206], ["C", 0.6667, 0.6667, 0.1206], ["C", 0.8333, 0.0, 0.1206], ["C", 0.6667, 0.1667, 0.1206], ["C", 0.8333, 0.5, 0.1206], ["C", 0.0, 0.8333, 0.1206], ["C", 0.0, 0.3333, 0.1206], ["Si", 0.1667, 0.6667, 0.1608], ["Si", 0.3333, 0.0, 0.1608], ["Si", 0.1667, 0.1667, 0.1608], ["Si", 0.3333, 0.5, 0.1608], ["Si", 0.5, 0.8333, 0.1608], ["Si", 0.5, 0.3333, 0.1608], ["Si", 0.6667, 0.6667, 0.1608], ["Si", 0.8333, 0.0, 0.1608], ["Si", 0.6667, 0.1667, 0.1608], ["Si", 0.8333, 0.5, 0.1608], ["Si", 0.0, 0.8333, 0.1608], ["Si", 0.0, 0.3333, 0.1608], ["C", 1.0, 0.5, 0.1741], ["C", 0.1667, 0.8333, 0.1741], ["C", 0.0, 0.0, 0.1741], ["C", 0.1667, 0.3333, 0.1741], ["C", 0.3333, 0.6667, 0.1741], ["C", 0.3333, 0.1667, 0.1741], ["C", 0.5, 0.5, 0.1741], ["C", 0.6667, 0.8333, 0.1741], ["C", 0.5, 1.0, 0.1741], ["C", 0.6667, 0.3333, 0.1741], ["C", 0.8333, 0.6667, 0.1741], ["C", 0.8333, 0.1667, 0.1741], ["Si", 1.0, 0.5, 0.2144], ["Si", 0.1667, 0.8333, 0.2144], ["Si", 0.0, 0.0, 0.2144], ["Si", 0.1667, 0.3333, 0.2144], ["Si", 0.3333, 0.6667, 0.2144], ["Si", 0.3333, 0.1667, 0.2144], ["Si", 0.5, 0.5, 0.2144], ["Si", 0.6667, 0.8333, 0.2144], ["Si", 0.5, 1.0, 0.2144], ["Si", 0.6667, 0.3333, 0.2144], ["Si", 0.8333, 0.6667, 0.2144], ["Si", 0.8333, 0.1667, 0.2144], ["C", 0.1667, 0.6667, 0.2278], ["C", 0.3333, 0.0, 0.2278], ["C", 0.1667, 0.1667, 0.2278], ["C", 0.3333, 0.5, 0.2278], ["C", 0.5, 0.8333, 0.2278], ["C", 0.5, 0.3333, 0.2278], ["C", 0.6667, 0.6667, 0.2278], ["C", 0.8333, 0.0, 0.2278], ["C", 0.6667, 0.1667, 0.2278], ["C", 0.8333, 0.5, 0.2278], ["C", 0.0, 0.8333, 0.2278], ["C", 0.0, 0.3333, 0.2278], ["H", 0.1667, 0.6667, 0.2506], ["H", 0.3333, 0.0, 0.2506], ["H", 0.1667, 0.1667, 0.2506], ["H", 0.3333, 0.5, 0.2506], ["H", 0.5, 0.8333, 0.2506], ["H", 0.5, 0.3333, 0.2506], ["H", 0.6667, 0.6667, 0.2506], ["H", 0.8333, 0.0, 0.2506], ["H", 0.6667, 0.1667, 0.2506], ["H", 0.8333, 0.5, 0.2506], ["H", 0.0, 0.8333, 0.2506], ["H", 0.0, 0.3333, 0.2506], ["O", 0.5625, 0.4267, 0.6754], ["Ga", 0.7106, 0.0707, 0.7022], ["O", 0.1159, 0.1414, 0.8323], ["O", 0.8301, 0.3127, 0.9037], ["O", 0.5106, 0.9716, 0.7103], ["O", 0.4217, 0.1927, 0.7936], ["Ga", 0.911, 0.785, 0.8733], ["O", 0.1579, 0.8219, 0.6194], ["O", 0.2415, 0.7624, 0.7489], ["O", 0.9148, 0.6573, 0.9021], ["O", 0.9544, 0.5602, 0.7908], ["O", 0.2485, 0.4566, 0.788], ["O", 0.1617, 0.9125, 0.7962], ["Ca", 0.3278, 0.3253, 0.9369], ["Ga", 0.3622, 0.0164, 0.8103], ["Ga", 0.088, 0.6791, 0.8863], ["O", 0.1799, 0.847, 0.6872], ["O", 0.6828, 0.8401, 0.6199], ["Ca", 0.7187, 0.4283, 0.7071], ["O", 0.3991, 0.118, 0.6712], ["O", 0.1725, 0.3391, 0.9657], ["Ga", 0.5103, 0.6629, 0.9509], ["O", 0.4503, 0.925, 0.7976], ["O", 0.6754, 0.3468, 0.6186], ["Ca", 0.6803, 0.6409, 0.6514], ["Ga", 0.4359, 0.2309, 0.7544], ["Ca", 0.9971, 0.6216, 0.6447], ["Ga", 0.6189, 0.7984, 0.889], ["Ga", 0.7048, 0.1171, 0.8994], ["O", 0.7168, 0.7217, 0.8708], ["O", 0.8116, 0.1994, 0.7935], ["Ca", 0.9829, 0.1371, 0.8738], ["Ca", 0.2654, 0.4847, 0.8767], ["O", 0.0253, 0.7236, 0.8514], ["Ca", 0.7146, 0.3595, 0.7941], ["O", 0.8916, 0.8106, 0.8105], ["O", 0.5161, 0.0309, 0.9092], ["Ga", 0.9865, 0.3958, 0.6985], ["O", 0.4588, 0.6381, 0.6667], ["Ca", 0.6668, 0.1854, 0.6468], ["O", 0.2983, 0.0523, 0.7363], ["Ga", 0.8213, 0.0703, 0.7689], ["O", 0.8351, 0.1632, 0.964], ["Ca", 0.3229, 0.8082, 0.9359], ["O", 0.9773, 0.9965, 0.9638], ["O", 0.495, 0.6454, 0.7413], ["Ga", 0.9931, 0.7106, 0.8127], ["Ca", 0.7307, 0.7174, 0.7707], ["O", 0.1717, 0.833, 0.9644], ["Ga", 0.3547, 0.997, 0.7023], ["O", 0.2794, 0.3405, 0.6634], ["Ca", 0.8152, 0.4879, 0.9382], ["Ga", 0.0092, 0.7262, 0.7073], ["O", 0.991, 0.4952, 0.9644], ["Ca", 0.4637, 0.8356, 0.6521], ["O", 0.3279, 0.6576, 0.618], ["O", 0.1734, 0.3586, 0.6169], ["O", 0.6869, 0.8917, 0.7812], ["O", 0.9874, 0.9949, 0.6181], ["Ca", 0.1048, 0.5344, 0.7575], ["Ga", 0.0866, 0.2834, 0.6522], ["O", 0.7582, 0.9758, 0.9113], ["O", 0.9904, 0.818, 0.7396], ["Ga", 0.8531, 0.3337, 0.8612], ["Ca", 0.3674, 0.3457, 0.8166], ["O", 0.8366, 0.6753, 0.9636], ["Ca", 0.0434, 0.372, 0.9329], ["O", 0.3325, 0.1783, 0.6199], ["O", 0.5035, 0.5029, 0.9658], ["O", 0.8302, 0.0719, 0.7299], ["O", 0.0227, 0.961, 0.889], ["O", 0.0507, 0.4333, 0.6611], ["Ca", 0.2736, 0.1475, 0.8781], ["O", 0.9713, 0.54, 0.7181], ["O", 0.3994, 0.3842, 0.8613], ["Ga", 0.3509, 0.5154, 0.6378], ["O", 0.3368, 0.1583, 0.9647], ["Ca", 0.6154, 0.4522, 0.8761], ["O", 0.5082, 0.0032, 0.619], ["O", 0.2349, 0.8664, 0.8961], ["O", 0.5011, 0.8368, 0.8656], ["O", 0.1605, 0.582, 0.9043], ["Ga", 0.4252, 0.2884, 0.6531], ["Ca", 0.0234, 0.8544, 0.9352], ["Ga", 0.1691, 0.8775, 0.7561], ["O", 0.489, 0.6558, 0.9129], ["O", 0.4922, 0.4947, 0.6181], ["Ca", 0.0438, 0.3001, 0.8092], ["O", 0.8432, 0.6593, 0.6183], ["Ca", 0.4782, 0.8436, 0.7544], ["O", 0.7864, 0.2658, 0.6919], ["Ga", 0.8368, 0.0084, 0.6397], ["Ga", 0.4969, 0.1653, 0.9437], ["O", 0.8709, 0.6631, 0.6795], ["Ga", 0.4076, 0.4952, 0.7661], ["Ga", 0.8156, 0.9969, 0.9495], ["O", 0.8452, 0.1674, 0.6187], ["O", 0.0371, 0.3741, 0.8533], ["O", 0.6957, 0.9901, 0.6667], ["Ca", 0.6373, 0.9685, 0.8226], ["O", 0.6262, 0.3182, 0.7475], ["O", 0.3515, 0.6652, 0.9661], ["Ga", 0.0398, 0.9999, 0.8051], ["O", 0.1612, 0.281, 0.9029], ["O", 0.9919, 0.1032, 0.6673], ["Ca", 0.0881, 0.1576, 0.7286], ["O", 0.4929, 0.006, 0.9644], ["Ga", 0.4076, 0.9391, 0.8761], ["Ca", 0.1576, 0.9905, 0.6487], ["O", 0.1173, 0.3779, 0.7203], ["O", 0.7404, 0.394, 0.8451], ["O", 0.7589, 0.1222, 0.8614], ["O", 0.4833, 0.2695, 0.9129], ["O", 0.0113, 0.0986, 0.7757], ["O", 0.6632, 0.8323, 0.9662], ["O", 0.5554, 0.5066, 0.7891], ["Ca", 0.3823, 0.488, 0.7036], ["O", 0.6503, 0.314, 0.9651], ["O", 0.3825, 0.0478, 0.8491], ["O", 0.3401, 0.3264, 0.7427]]}, "definitions": "The barrier for holes is the channel's valence edge less the insulator's, and that for electrons is the insulator's conduction edge less the channel's. By our own rule, the glass's valence edge passes over one filled level for every 20 anions, which in oxides usually puts it 0.2 to 0.7 eV under the highest, and with nitrogen can put it further. Its conduction edge passes over up to as many empty levels that are spread over fewer than ten atoms.", "run_times": ["r²SCAN and HSE06 on the channel's crystal (8 atoms): 8 s on 16 vCPUs (Intel Xeon).", "melt, quench and vibrations of the glass with PET-MAD, 6 runs (117 atoms): 2,626 to 3,286 s each on 4 vCPUs (AMD EPYC).", "r²SCAN relaxation of the glass in the DFT code, 6 runs (117 atoms): 103 to 549 s each on 16 vCPUs (AMD EPYC, Intel Xeon).", "levels of the glass in the DFT code, once with HSE06 and twice with dielectric-dependent PBE0, 6 runs (117 atoms): 407 to 944 s each on 16 vCPUs (AMD EPYC, Intel Xeon).", "melt and quench of the insulator on the channel with PET-MAD, 10 runs (288 atoms): 777 to 1,536 s each on 16 vCPUs (AMD EPYC, Intel Xeon).", "r²SCAN relaxation of the stack in the DFT code, 10 runs (384 atoms): 217 to 738 s each on 16 vCPUs (AMD EPYC, Intel Xeon)."]}